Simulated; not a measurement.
{"material": "amorphous Al₀.₈Si₀.₂O₁.₆ on SiGe₃", "family": "amorphous insulators on silicon, germanium and other cubic channels", "design": {"channel": "SiGe3", "host": "Al", "guest": "Si", "share": 0.2, "nitrogen": 0}, "what": "one cell of amorphous Al₀.₈Si₀.₂O₁.₆", "formula": "Al36O72Si9", "method": "Quenched from the melt with the learned potential PET-MAD, which also gave the vibrations, and relaxed with its cell in r²SCAN (our DFT code). The gap with vibrations is from one snapshot, so its difference from the gap at rest is noisy. A gap is at Γ. It passes over one filled level for every 20 anions, and up to as many empty ones that are spread over fewer than ten atoms. Our DFT code is version 0.2.0, and VASP is version 6.6.1, in our patched build r10. PET-MAD gives forces in two ways, as the gradient of its energy and by a quicker direct prediction, which needn't agree with it. This cell was quenched with the gradient, and the glasses in the method's own check against measurements with the direct forces. The optical permittivity is from r²SCAN in VASP.", "check_against_measurements": {"summary": "This method failed its check, against internal photoemission from one group on 12 channels and photoemission from seven groups on silicon. Between channels, a change in the insulator's conduction edge over the channel's valence edge was 0.68 eV off (root mean square), where 0.5 was allowed and predicting no change gives 0.70. A change of insulator was 0.69 eV off for electrons, against 0.64, and 0.87 for holes, against 0.92. Without silica, both were about twice as far off as predicting no change. Against internal photoemission, the conduction edges of insulators other than silica lay 0.5 eV too low on silicon, on average, and 0.5 eV too high on germanium. Barriers for holes were 0.7 eV too high on average, and Al₂O₃'s and HfO₂'s on silicon 0.9 to 2.3 eV too high. Nine of the alloy channels weren't compared, SiGe among them. The channel's gap, which the barrier for electrons subtracts, is unchecked, as are the density, the permittivity and the bonds.", "properties": {}}, "caveats": ["By our own rule, a cell is partly crystallised if its cations' strongest Bragg peak is over half a perfect crystal's. Glassy ones have 0.15 to 0.4 of it, and some lie between.", "The hybrid's gaps of these glasses can miss those of real films by about 2 eV either way. Silica's is 9.9 eV against a measured 8.9 (Afanas'ev and Stesmans, 2000)."], "quench_ps": 13.8, "partly_crystallised": false, "density_g_cm3": 2.859, "optical_permittivity_zz": 2.591, "gap_ev": {"r2scan": 4.55, "hse06": 5.663, "dielectric_dependent_pbe0": 7.796, "dielectric_dependent_pbe0_with_vibrations": 7.496}, "cations": {"Al": {"anions_around": 4.444, "median_bond_angstrom": 1.809}, "Si": {"anions_around": 4.0, "median_bond_angstrom": 1.632}}, "largest_force_left_ev_angstrom": 0.03, "structure_from_learned_potential": {"lattice_angstrom": [[11.23, 0.0, 0.0], [0.0, 11.23, 0.0], [0.0, 0.0, 11.23]], "sites_fractional": [["O", 0.2913, 0.5521, 0.5138], ["Al", 0.8158, 0.4903, 0.7099], ["O", 0.7373, 0.8425, 0.2214], ["O", 0.8064, 0.6723, 0.9566], ["Al", 0.7517, 0.7031, 0.2749], ["O", 0.4972, 0.5808, 0.8876], ["Si", 0.0456, 0.3703, 0.7639], ["Si", 0.7242, 0.712, 0.851], ["Al", 0.9274, 0.313, 0.0981], ["O", 0.1838, 0.1895, 0.4856], ["O", 0.3165, 0.2114, 0.2779], ["Al", 0.1035, 0.4894, 0.9884], ["O", 0.3669, 0.0441, 0.5007], ["Al", 0.5713, 0.6792, 0.4806], ["O", 0.4156, 0.4858, 0.32], ["O", 0.3775, 0.4429, 0.7126], ["Al", 0.3054, 0.0589, 0.813], ["Al", 0.5643, 0.9518, 0.8913], ["O", 0.0888, 0.8153, 0.3109], ["Si", 0.9427, 0.6178, 0.4704], ["O", 0.1228, 0.4277, 0.6563], ["O", 0.2036, 0.2003, 0.0717], ["O", 0.7884, 0.585, 0.1729], ["O", 0.7024, 0.5983, 0.7571], ["O", 0.1318, 0.3671, 0.8852], ["Al", 0.454, 0.7268, 0.8489], ["O", 0.936, 0.2867, 0.4707], ["O", 0.9595, 0.9766, 0.1669], ["Al", 0.2919, 0.8932, 0.017], ["O", 0.7794, 0.0518, 0.0828], ["O", 0.9636, 0.1837, 0.0254], ["Al", 0.2597, 0.3015, 0.9714], ["O", 0.1932, 0.0487, 0.7024], ["O", 0.9486, 0.9753, 0.9224], ["O", 0.2446, 0.8478, 0.5639], ["O", 0.8666, 0.5942, 0.595], ["O", 0.9924, 0.2448, 0.7228], ["Al", 0.0417, 0.9616, 0.3173], ["Al", 0.5086, 0.5701, 0.2311], ["O", 0.2038, 0.9826, 0.9147], ["O", 0.6971, 0.0155, 0.8494], ["Si", 0.9183, 0.3704, 0.3601], ["Al", 0.9213, 0.9844, 0.539], ["Al", 0.079, 0.9776, 0.7989], ["O", 0.4476, 0.7794, 0.475], ["Al", 0.8058, 0.7472, 0.6178], ["Al", 0.8338, 0.9627, 0.809], ["Si", 0.1287, 0.7339, 0.2022], ["O", 0.7813, 0.4102, 0.336], ["O", 0.9281, 0.8245, 0.5666], ["O", 0.778, 0.3462, 0.6531], ["O", 0.9953, 0.496, 0.4049], ["Al", 0.2127, 0.0427, 0.5448], ["O", 0.5363, 0.5326, 0.5465], ["O", 0.5864, 0.4729, 0.1321], ["Al", 0.6281, 0.2986, 0.6487], ["Al", 0.8909, 0.2389, 0.6071], ["O", 0.2101, 0.4003, 0.3542], ["O", 0.4108, 0.3659, 0.9534], ["O", 0.244, 0.6585, 0.7039], ["O", 0.0783, 0.6629, 0.5044], ["Al", 0.52, 0.5373, 0.724], ["Al", 0.2821, 0.493, 0.2134], ["O", 0.2224, 0.7993, 0.1176], ["Al", 0.7284, 0.4409, 0.1928], ["Al", 0.4174, 0.4568, 0.4734], ["O", 0.6001, 0.7883, 0.8769], ["O", 0.4641, 0.6919, 0.6954], ["O", 0.1445, 0.0651, 0.2701], ["O", 0.091, 0.8258, 0.7503], ["Si", 0.4736, 0.0045, 0.1516], ["O", 0.4381, 0.9798, 0.8084], ["Si", 0.2379, 0.1277, 0.187], ["O", 0.0775, 0.9719, 0.498], ["Al", 0.4773, 0.1591, 0.5331], ["Al", 0.8987, 0.6099, 0.0643], ["O", 0.9555, 0.4598, 0.0406], ["O", 0.9371, 0.4607, 0.7963], ["O", 0.3183, 0.7778, 0.9023], ["O", 0.8139, 0.108, 0.5561], ["O", 0.3866, 0.3006, 0.48], ["Al", 0.2478, 0.5108, 0.6653], ["O", 0.483, 0.9424, 0.2784], ["Al", 0.0915, 0.816, 0.5798], ["Al", 0.4667, 0.935, 0.4322], ["O", 0.4979, 0.2085, 0.6839], ["Al", 0.8104, 0.9737, 0.2431], ["O", 0.1144, 0.6189, 0.9136], ["Al", 0.1578, 0.5432, 0.4163], ["O", 0.9431, 0.0064, 0.7052], ["O", 0.7635, 0.306, 0.1154], ["O", 0.6784, 0.7628, 0.5431], ["O", 0.3176, 0.2118, 0.8444], ["Al", 0.7002, 0.124, 0.4464], ["O", 0.6162, 0.2496, 0.4987], ["O", 0.2163, 0.4333, 0.0832], ["Al", 0.6936, 0.1651, 0.1484], ["O", 0.1933, 0.613, 0.2741], ["O", 0.3271, 0.0226, 0.1289], ["O", 0.7304, 0.1135, 0.2935], ["O", 0.5797, 0.0323, 0.4862], ["Si", 0.2621, 0.2689, 0.4002], ["O", 0.8008, 0.8063, 0.7673], ["O", 0.5458, 0.1265, 0.1278], ["Al", 0.3439, 0.7349, 0.594], ["O", 0.8935, 0.9747, 0.3795], ["O", 0.9797, 0.3224, 0.2419], ["Al", 0.4331, 0.3128, 0.7946], ["O", 0.3943, 0.5792, 0.1225], ["O", 0.8579, 0.6844, 0.3834], ["O", 0.6056, 0.6484, 0.3241], ["Al", 0.4731, 0.4936, 0.0134], ["O", 0.4847, 0.9191, 0.0324], ["Si", 0.9224, 0.0493, 0.0466], ["Al", 0.1819, 0.7247, 0.8308], ["O", 0.0185, 0.6771, 0.1307], ["O", 0.5808, 0.3939, 0.7636]]}, "structure_after_r2scan": {"lattice_angstrom": [[11.53, 0.189, -0.146], [0.189, 10.814, 0.182], [-0.146, 0.182, 11.076]], "sites_fractional": [["O", 0.2893, 0.5546, 0.5156], ["Al", 0.8176, 0.4784, 0.7165], ["O", 0.7378, 0.8512, 0.2237], ["O", 0.8074, 0.675, 0.9542], ["Al", 0.7479, 0.7051, 0.2779], ["O", 0.4925, 0.5962, 0.8884], ["Si", 0.0547, 0.3677, 0.7658], ["Si", 0.7263, 0.711, 0.842], ["Al", 0.927, 0.313, 0.1059], ["O", 0.1852, 0.1801, 0.4699], ["O", 0.3272, 0.1991, 0.2752], ["Al", 0.1049, 0.4931, 0.992], ["O", 0.3705, 0.0371, 0.5076], ["Al", 0.568, 0.6785, 0.4815], ["O", 0.4157, 0.4895, 0.3289], ["O", 0.3805, 0.4383, 0.7104], ["Al", 0.3066, 0.0519, 0.8122], ["Al", 0.5794, 0.9567, 0.8828], ["O", 0.0781, 0.8149, 0.3256], ["Si", 0.9416, 0.6037, 0.4734], ["O", 0.1265, 0.4224, 0.6525], ["O", 0.2063, 0.2001, 0.0702], ["O", 0.7862, 0.5863, 0.1757], ["O", 0.7036, 0.5896, 0.7582], ["O", 0.1451, 0.3759, 0.8846], ["Al", 0.4482, 0.7595, 0.8402], ["O", 0.9391, 0.2722, 0.4974], ["O", 0.9614, 0.9797, 0.1593], ["Al", 0.264, 0.8917, 0.0186], ["O", 0.7801, 0.0634, 0.0761], ["O", 0.9621, 0.1922, 0.0165], ["Al", 0.2693, 0.3054, 0.9746], ["O", 0.2012, 0.051, 0.6947], ["O", 0.9418, 0.9789, 0.9123], ["O", 0.2354, 0.8462, 0.5486], ["O", 0.8644, 0.5841, 0.5962], ["O", 0.0094, 0.233, 0.7413], ["Al", 0.0427, 0.9714, 0.3119], ["Al", 0.5064, 0.5721, 0.2373], ["O", 0.1918, 0.9919, 0.9097], ["O", 0.6995, 0.0284, 0.8265], ["Si", 0.9193, 0.3496, 0.375], ["Al", 0.9165, 0.9911, 0.5236], ["Al", 0.0783, 0.9966, 0.7858], ["O", 0.4411, 0.7763, 0.4647], ["Al", 0.8051, 0.747, 0.6035], ["Al", 0.8336, 0.9647, 0.7947], ["Si", 0.1128, 0.7376, 0.2118], ["O", 0.7854, 0.3987, 0.346], ["O", 0.9237, 0.8289, 0.561], ["O", 0.781, 0.3233, 0.6793], ["O", 0.9966, 0.4806, 0.4072], ["Al", 0.2163, 0.0283, 0.5368], ["O", 0.5333, 0.5324, 0.5543], ["O", 0.5838, 0.4732, 0.1405], ["Al", 0.6322, 0.2855, 0.6663], ["Al", 0.8947, 0.2081, 0.6346], ["O", 0.2163, 0.3977, 0.3489], ["O", 0.4128, 0.3703, 0.9578], ["O", 0.2404, 0.6583, 0.7066], ["O", 0.0717, 0.6522, 0.5092], ["Al", 0.5169, 0.5414, 0.7318], ["Al", 0.2855, 0.5003, 0.2167], ["O", 0.1994, 0.8064, 0.1251], ["Al", 0.7266, 0.4422, 0.2018], ["Al", 0.4175, 0.4535, 0.4849], ["O", 0.6063, 0.7919, 0.8598], ["O", 0.454, 0.7009, 0.6911], ["O", 0.1651, 0.042, 0.2597], ["O", 0.0886, 0.8377, 0.7401], ["Si", 0.4896, 0.0097, 0.1398], ["O", 0.4352, 0.95, 0.8157], ["Si", 0.252, 0.1162, 0.1809], ["O", 0.0706, 0.9794, 0.4967], ["Al", 0.4774, 0.1547, 0.5427], ["Al", 0.8956, 0.613, 0.0701], ["O", 0.965, 0.4623, 0.0513], ["O", 0.9456, 0.4581, 0.797], ["O", 0.309, 0.7793, 0.9097], ["O", 0.7988, 0.1013, 0.55], ["O", 0.3836, 0.2929, 0.485], ["Al", 0.2472, 0.5062, 0.6695], ["O", 0.4878, 0.9481, 0.2723], ["Al", 0.0848, 0.8159, 0.5694], ["Al", 0.4678, 0.9368, 0.4263], ["O", 0.5041, 0.1937, 0.698], ["Al", 0.8111, 0.9834, 0.2352], ["O", 0.1049, 0.6328, 0.9204], ["Al", 0.1547, 0.5348, 0.4189], ["O", 0.9386, 0.0304, 0.6932], ["O", 0.7669, 0.316, 0.1125], ["O", 0.673, 0.7653, 0.5386], ["O", 0.3291, 0.2045, 0.8528], ["Al", 0.6876, 0.1337, 0.4419], ["O", 0.6084, 0.2578, 0.5104], ["O", 0.2234, 0.4386, 0.0856], ["Al", 0.6877, 0.1776, 0.139], ["O", 0.1862, 0.6135, 0.2773], ["O", 0.3423, 0.0132, 0.1069], ["O", 0.7201, 0.1222, 0.2884], ["O", 0.5757, 0.035, 0.4815], ["Si", 0.2694, 0.26, 0.3946], ["O", 0.8025, 0.8058, 0.7551], ["O", 0.5414, 0.1474, 0.1212], ["Al", 0.3367, 0.728, 0.5819], ["O", 0.8988, 0.9937, 0.3657], ["O", 0.9733, 0.2947, 0.2558], ["Al", 0.4401, 0.3073, 0.8032], ["O", 0.3936, 0.5889, 0.1263], ["O", 0.8547, 0.6804, 0.3881], ["O", 0.6076, 0.647, 0.3264], ["Al", 0.4713, 0.5031, 0.0159], ["O", 0.5402, 0.9301, 0.0331], ["Si", 0.9192, 0.0548, 0.0361], ["Al", 0.1774, 0.7294, 0.829], ["O", 0.0024, 0.6885, 0.1416], ["O", 0.5795, 0.3882, 0.7751]]}, "run_times": ["r²SCAN and HSE06 on the channel's crystal in our DFT code (8 atoms): 227 s on 16 vCPUs (AMD EPYC).", "melt and quench of the insulator on the channel with PET-MAD, 10 runs (247 atoms): 513 to 1,923 s each on 16 vCPUs (AMD EPYC, Intel Xeon).", "r²SCAN relaxation of the stack in our DFT code, 10 runs (247 atoms): 156 to 688 s each on 16 vCPUs (AMD EPYC, Intel Xeon).", "melt, quench and vibrations of the glass with PET-MAD, on its energy's gradient, 6 runs (117 atoms): 5,749 to 5,872 s each on 4 vCPUs (AMD EPYC).", "r²SCAN relaxation of the glass in our DFT code, 6 runs (117 atoms): 71 to 146 s each on 16 vCPUs (AMD EPYC).", "levels of the glass in our DFT code, once with HSE06 and twice with dielectric-dependent PBE0, 6 runs (117 atoms): 137 to 496 s each on 16 vCPUs (AMD EPYC, Intel Xeon)."]}